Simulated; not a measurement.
{"formula": "SrCN2", "space_group": "R-3m", "property": "relaxed structure and ground state", "method": {"name": "OFR2", "program": "VASP 6.6.1", "in_general": "The crystal is relaxed with density functional theory in VASP, a plane-wave PAW code, using OFR2, a meta-GGA functional that takes the density's Laplacian in place of the orbitals' kinetic energy, with spin. DFT starts from a learned potential's guess (PET-MAD or PET-OMat) where that lies near the starting structure, and from the starting structure too where the guess goes far. A few collinear magnetic orders are tried wherever a moment survives, and the relaxation keeps the starting symmetry unless such an order lowers it. All this is at 0 K, for perfectly ordered crystals, without zero-point energy, spin–orbit coupling, a Hubbard U or long-range dispersion forces. VASP gives the energies, forces and stresses, and our own optimiser moves the atoms and the cell, with the stress corrected for the finite cutoff. In our tests 14 of 17 magnets with up to four atoms gave a result, for 4 to 38 core-hours each, and most larger ones hadn't after three hours on 16 CPUs. Its stress missed its energy's slope by enough to move the volumes of elemental H, Mn and Fe by 4 to 5%, and its forces on Zr were noisy by up to 0.08 eV/Å. Two elements that it doesn't take here converged in it to energies that seem too low by over 0.1 eV per atom, and a compound could do the same.", "caveats": ["In our tests this functional took one or more elements, which it isn't run on, to energies that seem too low by over 0.1 eV per atom. A compound could do the same."]}, "structure": {"cell": {"a": 3.948, "c": 15.02}, "sites": [["Sr", "3a", 0, 0, 0], ["C", "3b", 0, 0, 0.5], ["N", "6c", 0, 0, 0.4173]], "relaxed_in": "OFR2", "starting_structure": "a measured one from the Crystallography Open Database", "before_relaxation": {"space_group": "R-3m", "cell": {"a": 3.973, "c": 15.028}, "sites": [["Sr", "3a", 0, 0, 0], ["C", "3b", 0, 0, 0.5], ["N", "6c", 0, 0, 0.418]]}}, "values": {"volume_Å3_per_atom": 16.9, "density_g_per_cm3": 3.14, "formation_energy_eV_per_atom": -0.874, "band_gap_eV": 3.09, "least_direct_gap_eV": 4.08, "magnetic_order": "none"}, "measured": ["Measured at an unlisted temperature: a = 3.973 Å and c = 15.028 Å (Liao and Dronskowski, Acta Crystallographica E, 2004; COD 2204347). The relaxed volume is 1.3% smaller. In the measured cell, the relaxed fractional coordinates put every atom within 0.02 Å of its measured place."], "notes_on_the_results": {"notes": ["Relaxed SrCN₂: space group R-3m, 4 atoms in the primitive cell, 16.90 Å³ per atom, 3.14 g/cm³", "Neighbours: Sr has 6 N at 2.61 Å [SrN₆ octahedron, angles 81 to 99°]. C has 2 N at 1.24 Å (180° apart). N has 1 C at 1.24 Å and 3 Sr at 2.61 Å. The shortest Sr–Sr distance is 3.95 Å.", "Formation energy: −0.874 eV per atom, from fcc Sr (space group Fm-3m), graphite (space group P6_3/mmc) and N₂ molecules.", "Magnetism: no moments survive from a start with parallel spins.", "Band gap (OFR2): 3.09 eV, indirect, from the zone-boundary point k = (0, 0, 1.5) to Γ. The least direct gap is 4.08 eV, at a point near k = (0.02, 0, 0.67). Here k is in the reciprocal axes of the conventional cell."]}, "run_times": {"this_calculation": ["VASP, OFR2 single point, 2 runs (4 atoms): 98 s (108 k-points, spin-polarised, light settings) and 3.4 min (320 k-points) on 4 vCPUs (AMD EPYC).", "The learned potential PET-OMat, finite-difference Hessian to precondition DFT's relaxation (4 atoms): 8 s on 4 vCPUs (Intel Xeon).", "VASP, OFR2 relaxation (4 atoms, 108 k-points, 4 steps): 8.7 min on 4 vCPUs (AMD EPYC).", "VASP, OFR2 single point with band energies, 2 runs (4 atoms, 196 k-points): 3.7 min (bands at 15 k-points) and 4.9 min (bands at 127 k-points) on 4 vCPUs (AMD EPYC).", "Together these used 90 vCPU-minutes."]}}